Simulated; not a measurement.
{"formula": "BaTiRhP2", "space_group": "I-4m2", "property": "relaxed structure and formation energy", "method": {"name": "r²SCAN", "program": "dft", "known_error": "On compounds other than oxides and halides in our tests, it missed measured formation enthalpies by 0.06 eV per atom and volumes by 1.6% on average. Its competing phases and elements may have used any of our builds. Put on one zero, their energies agreed within 0.13 meV per atom in nine of ten, but about one magnetic run in fifty ended in another state."}, "notes": ["A learned potential took the relaxation's first steps, and DFT finished it. No distortion of lower symmetry was looked for, except any that an order of spins or orbitals brings, so the crystal may be unstable against one.", "The hull is built from a list of measured and predicted phases of these elements, in the same method. Most of those were relaxed by a learned potential and then loosely by DFT, which in a few left the potential's cell as it was.", "In our tests the cohesive energies of 22 transition metals missed by 0.4 eV per atom on average, and a compound carries its elements' errors in proportion.", "The states at the Fermi level are averaged over about 0.1 eV.", "Our list of phases has no other structure of this formula, so none was compared."], "values": {"formation_energy_eV_per_atom": -1.23, "energy_above_hull_meV_per_atom": 20, "cohesive_energy_eV_per_atom": 5.02, "band_gap_eV": 0.0, "states_at_fermi_level_per_eV_per_atom": 0.4, "unenhanced_sommerfeld_coefficient_mJ_per_K2_per_mol_of_atoms": 0.93, "density_g_per_cm3": 5.58, "volume_Å3_per_atom": 20.84, "magnetic_order": "none", "dimensions_of_bonding": 3, "is_polar": false, "nearest_neighbours_Å": {"Rh–P": 2.43, "Ti–P": 2.43, "Ba–P": 3.4}, "neighbours": {"Ba": "8 P at 3.40 Å [BaP₈ cube]", "Ti": "4 P at 2.43 Å and 4 Rh at 2.81 Å [TiP₄ tetrahedron]", "Rh": "4 P at 2.43 Å and 4 Ti at 2.81 Å [RhP₄ tetrahedron]", "P": "2 Ti at 2.43 Å, 2 Rh at 2.43 Å and 4 Ba at 3.40 Å"}, "shortest_distances_of_other_pairs_Å": {"Ba–Ti": 3.85, "Ba–Rh": 3.85, "Ba–Ba": 3.97, "Ti–Ti": 3.97, "Rh–Rh": 3.97}, "lowest_mixture_of_other_formulas": [{"formula": "Ba4TiP4", "space_group": "P-43n", "share_of_atoms": 0.36, "formation_energy_eV_per_atom": -1.318, "structure_is_from": "the Materials Project"}, {"formula": "TiRhP", "space_group": "Pnma", "share_of_atoms": 0.36, "formation_energy_eV_per_atom": -1.25, "structure_is_by_analogy": true}, {"formula": "BaRh2P2", "space_group": "I4/mmm", "share_of_atoms": 0.2, "formation_energy_eV_per_atom": -1.1, "structure_is_from": "the Materials Project"}, {"formula": "TiP", "space_group": "P6_3/mmc", "share_of_atoms": 0.08, "formation_energy_eV_per_atom": -1.314, "structure_is_from": "the Materials Project"}], "energy_above_that_mixture_meV_per_atom": 20}, "structure": {"cell": {"a": 3.972, "c": 13.21}, "sites": [["Ba", "2a", 0, 0, 0], ["Ti", "2c", 0, 0.5, 0.25], ["Rh", "2d", 0, 0.5, 0.75], ["P", "4e", 0, 0, 0.3555]], "relaxed_in": "r²SCAN", "before_relaxation": {"source": "a calculated one from the Alexandria database", "space_group": "I-4m2", "cell": {"a": 3.998, "c": 13.152}, "sites": [["Ba", "2a", 0, 0, 0], ["Ti", "2c", 0, 0.5, 0.25], ["Rh", "2d", 0, 0.5, 0.75], ["P", "4e", 0, 0, 0.3564]]}}, "notes_on_the_results": {"notes": ["Through its 8 P, Ba shares faces with 4 Ba, edges with 4 Ba, 4 Ti and 4 Rh, and corners with 8 Ti and 8 Rh. Through its 4 P, Ti shares edges with 4 Ba and 4 Rh, and corners with 8 Ba and 4 Ti (Ti–P–Ti 110°). Through its 4 P, Rh shares edges with 4 Ba and 4 Ti, and corners with 8 Ba and 4 Rh (Rh–P–Rh 110°).", "The formation energy is relative to bcc Ba, ω-Ti (lower in r²SCAN than its usual form), fcc Rh and black P (measured enthalpies usually start from red P or else from white P, which lies higher).", "No lower state came from starting with parallel or opposed spins."]}, "run_times": {"relaxation_and_ground_state": ["The learned potential PET-MAD, first guess at the structure, which DFT may not use (5 atoms): 14 s on 4 vCPUs (AMD EPYC).", "r²SCAN single point, 10 runs: from 7 s (5 atoms, 392 k-points, light settings) to 29 s (10 atoms, 200 k-points, spin-polarised, light settings) on 4 vCPUs (AMD EPYC), summing to 2.2 min.", "r²SCAN single point (10 atoms, 288 k-points, spin-polarised, light settings): 22 s on 16 vCPUs (AMD EPYC).", "r²SCAN relaxation (5 atoms, 400 k-points, 5 steps): 14 s on 4 vCPUs (AMD EPYC).", "r²SCAN single point with band energies (5 atoms, 400 k-points, bands at 184 k-points): 23 s on 4 vCPUs (AMD EPYC).", "Together these used 18 vCPU-minutes."]}}